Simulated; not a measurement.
{"material": "amorphous SiO₂/largely crystalline HfO₂ with an oxide layer of Pr", "family": "dipole layers between amorphous silica and largely crystalline hafnia", "design": {"dopant": "Pr", "codopant": null, "share": 50}, "added_cations_1e14_per_cm2": {"Pr": 7.26}, "method": "Learned potentials made this structure. NEP89 quenched the two films, and PET-MAD relaxed them, and then, with every mass set to 25 u, melted the middle of the stack at 5000 K, held it at 3200 K for 4.5 ps, cooled it to 1400 K in 9 ps and then to 100 K, and relaxed it. r²SCAN in our DFT code at 500 eV (PAW, Γ point, dipole correction) then relaxed it for up to 12 steps, towards 0.12 eV/Å. Atoms tagged 0 stayed where the potentials put them, and those tagged 2 moved as one body. The undoped stacks' and crystalline oxides' values were calculated beforehand in our DFT code, with the same PAW files. A threshold shift is the vacuum step of a blank, which is the same stack with a layer of HfO₂, less this stack's. The learned potential is poor for open 4f shells, so it melted La in place of Pr, and only the DFT relaxation tells the two apart. There Pr is trivalent, with its 4f electrons held in the core, so their levels are left out of the gap.", "check_against_measurements": "This method missed its check: for six elements, differences between mean shifts were 0.32 V off, where 0.25 was allowed and predicting no change gives 0.44. That supports a large change's direction, and not its size. The other quantities are unchecked. No measured shift was compared for Pr.", "limits": "There is no silicon channel, gate metal or fixed charge, and the layer was put at the interface by hand. The potentials have no explicit long-range electrostatics. PET-MAD's energies favour large dipoles more than r²SCAN's do, so it probably exaggerates differences between layers. The slab's free faces can set its gap. The melt's height is fixed by an assumed volume for each oxide, which the added thickness mostly repeats.", "note": "This is one small glass. Its step scatters from glass to glass by 0.6 to 1.2 V, depending on the layer, so only the mean of many is a prediction. A state's shares are as our DFT code divides it among the atoms, and another division would give other shares.", "caution": "Some of these results are doubtful; see the notes after them.", "zero_of_the_shifts": "The blank only adds HfO₂ to HfO₂, which should shift nothing, yet its vacuum step lies 0.26 ± 0.05 V from that of the stack with no layer, for an unknown cause. So the zero of these shifts is unsure by about that much, and those from the blank were mostly more negative than the measured ones.", "threshold_shift_of_all_cells_V": {"mean": -0.682, "standard_error": 0.071, "cells": 128, "mean_from_the_stack_with_no_layer": -0.417}, "r2SCAN": {"vacuum_step_hafnia_less_silica_eV": -1.811, "slab_gap_eV": 4.053, "highest_filled_state_shares": {"O": 0.95, "Si": 0.03, "Hf": 0.0, "Pr": 0.02}, "lowest_empty_state_shares": {"O": 0.49, "Si": 0.01, "Hf": 0.25, "Pr": 0.25}, "threshold_shift_V": 0.267, "largest_force_left_eV_per_angstrom": 0.061, "dopants": {"Pr": {"effective_coordination_number": 5.77, "oxygen_bond_angstrom": 2.423, "share_of_its_oxygens_on_Si": 0.42, "share_of_its_oxygens_on_Hf": 0.61}}, "Si_O_Si_bridges": 41, "oxygens_on_one_Si": 14, "O_O_bonds": 0}, "structure_from_the_learned_potentials": {"cell_angstrom": [10.5, 10.5, 29.0], "elements": "O Si Si Si O O O Si O O O O O O O Si O O Si Si O O Si O O Si O O Si O Si O Si O Si O O O Si O O O O O Si Si O O O Si O O O O Si O O Si O O O O O Si O Si O Si Si Si O O O O O Hf O Hf O O Hf Hf Hf Hf Hf O O O Hf O O O O Hf O Hf O O O O O O O O O O O O O Hf O Hf Hf O Hf Hf O O O O Hf Hf O O O Hf O O Hf O Hf Hf Hf O O O Hf O O O O Hf O O O O Pr Pr O Pr O O O Pr O O Pr Pr Pr O O O O Pr", "tags": "11101010011010101100010010001110100001111110111101101010100001010011101011112111111121212122222122121222122212212221111121112221112222112212212111111111111111111111", "positions_angstrom": [[9.922, 5.025, 12.111], [8.051, 0.014, 11.784], [3.1, 8.052, 10.77], [6.634, 8.382, 7.298], [7.248, 1.413, 11.378], [3.826, 2.789, 8.613], [7.219, 4.239, 11.112], [9.465, 2.589, 8.066], [0.504, 2.255, 7.602], [5.828, 2.715, 13.042], [1.617, 8.27, 9.973], [0.215, 10.23, 7.56], [4.535, 8.765, 10.239], [9.564, 5.928, 5.879], [8.21, 6.488, 13.378], [0.152, 10.073, 5.924], [2.03, 5.53, 12.485], [8.387, 3.105, 13.053], [8.408, 1.641, 5.63], [4.251, 2.934, 7.074], [5.741, 6.997, 7.3], [6.166, 10.422, 17.772], [5.97, 5.375, 7.221], [7.142, 5.053, 6.158], [6.326, 6.784, 10.385], [5.689, 0.572, 5.892], [8.088, 7.968, 6.755], [10.138, 7.206, 8.189], [10.242, 1.368, 10.558], [3.358, 6.461, 10.527], [6.176, 5.13, 10.213], [8.391, 1.663, 7.264], [3.818, 3.087, 10.201], [6.766, 9.087, 8.741], [2.854, 0.858, 5.937], [1.548, 0.157, 5.265], [4.211, 0.313, 5.222], [1.115, 0.943, 9.801], [0.326, 7.218, 9.723], [6.463, 7.362, 15.21], [4.823, 4.331, 10.58], [0.124, 7.262, 13.66], [2.396, 3.783, 10.553], [4.683, 4.481, 6.774], [9.649, 6.594, 12.53], [6.162, 8.445, 10.173], [6.788, 4.804, 15.189], [9.37, 2.387, 9.654], [3.076, 2.492, 6.012], [9.936, 3.562, 12.725], [0.949, 5.741, 9.917], [6.43, 4.784, 8.657], [9.774, 7.358, 11.047], [9.149, 4.119, 7.67], [7.554, 6.196, 14.876], [2.651, 0.53, 7.547], [3.035, 8.553, 12.319], [9.586, 7.378, 6.656], [9.504, 0.503, 5.231], [8.792, 3.213, 5.231], [6.974, 1.133, 5.041], [4.071, 1.737, 11.0], [6.045, 9.573, 6.386], [7.072, 2.904, 12.039], [5.433, 1.809, 6.928], [8.686, 4.574, 6.176], [9.386, 0.024, 10.815], [2.949, 9.187, 16.799], [2.193, 5.345, 10.897], [1.196, 0.878, 8.181], [0.034, 2.218, 11.933], [10.424, 8.464, 5.759], [8.407, 2.582, 20.268], [3.13, 0.098, 17.657], [1.368, 2.6, 20.256], [8.261, 6.525, 18.701], [10.116, 1.262, 22.144], [2.975, 3.963, 19.85], [4.838, 7.986, 20.258], [6.588, 5.26, 18.418], [6.358, 9.262, 16.039], [10.078, 3.948, 19.89], [10.232, 9.289, 19.756], [6.532, 9.13, 19.681], [6.616, 5.042, 23.532], [8.374, 5.108, 20.18], [4.867, 8.994, 23.897], [4.877, 2.964, 20.178], [4.867, 7.626, 22.427], [3.415, 4.756, 15.383], [3.111, 3.791, 21.947], [6.616, 6.509, 22.138], [10.119, 3.791, 21.95], [10.115, 5.04, 23.535], [3.114, 1.262, 22.141], [4.861, 1.483, 18.346], [4.863, 3.744, 23.897], [1.368, 8.99, 23.898], [10.01, 5.331, 18.327], [10.115, 6.51, 22.142], [0.024, 10.429, 17.938], [1.368, 3.743, 23.909], [1.365, 0.933, 23.959], [8.366, 0.936, 23.958], [3.086, 2.614, 18.348], [8.362, 6.188, 23.956], [6.623, 3.789, 21.949], [4.867, 0.934, 23.951], [1.502, 10.453, 19.938], [4.866, 2.375, 22.426], [6.623, 9.038, 21.944], [1.369, 1.414, 18.418], [1.365, 7.625, 22.424], [1.364, 6.187, 23.956], [8.366, 7.627, 22.424], [1.37, 6.528, 18.552], [9.026, 2.168, 15.768], [10.043, 7.817, 18.359], [10.258, 2.709, 18.276], [1.385, 7.866, 20.278], [10.116, 10.287, 23.53], [3.181, 9.232, 19.883], [1.383, 2.188, 16.337], [6.817, 7.915, 18.05], [3.117, 6.511, 22.142], [6.618, 10.29, 23.528], [10.118, 9.039, 21.943], [4.771, 0.048, 19.862], [6.813, 3.789, 19.824], [8.201, 7.757, 20.289], [1.365, 2.378, 22.433], [8.368, 2.379, 22.431], [3.115, 10.286, 23.528], [8.371, 3.745, 23.908], [8.305, 9.72, 16.131], [0.283, 3.468, 14.086], [3.115, 5.039, 23.533], [6.619, 1.261, 22.139], [8.729, 6.288, 16.05], [4.867, 6.187, 23.959], [8.369, 8.993, 23.9], [3.089, 2.784, 15.486], [3.115, 9.038, 21.942], [1.29, 5.121, 20.069], [1.189, 6.369, 16.501], [1.811, 9.216, 15.646], [2.408, 6.856, 14.137], [10.252, 4.233, 16.274], [8.651, 0.072, 13.276], [8.442, 1.062, 17.87], [3.273, 5.487, 18.55], [2.784, 1.591, 13.965], [5.828, 0.06, 14.662], [10.096, 8.267, 15.982], [6.584, 2.537, 18.231], [4.304, 8.484, 16.234], [4.978, 5.954, 16.869], [6.767, 2.355, 15.074], [4.324, 0.407, 12.712], [6.959, 9.312, 11.352], [2.594, 8.222, 18.108], [4.738, 2.137, 16.33], [8.372, 10.17, 19.713], [0.081, 1.092, 14.438]]}, "structure_after_r2SCAN": {"cell_angstrom": [10.5, 10.5, 29.0], "elements": "O Si Si Si O O O Si O O O O O O O Si O O Si Si O O Si O O Si O O Si O Si O Si O Si O O O Si O O O O O Si Si O O O Si O O O O Si O O Si O O O O O Si O Si O Si Si Si O O O O O Hf O Hf O O Hf Hf Hf Hf Hf O O O Hf O O O O Hf O Hf O O O O O O O O O O O O O Hf O Hf Hf O Hf Hf O O O O Hf Hf O O O Hf O O Hf O Hf Hf Hf O O O Hf O O O O Hf O O O O Pr Pr O Pr O O O Pr O O Pr Pr Pr O O O O Pr", "tags": "11101010011010101100010010001110100001111110111101101010100001010011101011112111111121212122222122121222122212212221111121112221112222112212212111111111111111111111", "positions_angstrom": [[9.785, 4.957, 11.976], [8.035, -0.096, 11.71], [3.043, 8.01, 10.732], [6.634, 8.382, 7.298], [7.293, 1.336, 11.342], [3.826, 2.789, 8.613], [7.198, 4.167, 11.035], [9.465, 2.589, 8.066], [0.504, 2.255, 7.602], [5.724, 2.68, 12.851], [1.566, 8.238, 9.958], [0.215, 10.23, 7.56], [4.487, 8.719, 10.214], [9.564, 5.928, 5.879], [7.965, 6.404, 13.154], [0.152, 10.073, 5.924], [1.873, 5.453, 12.424], [8.324, 3.059, 13.005], [8.408, 1.641, 5.63], [4.251, 2.934, 7.074], [5.741, 6.997, 7.3], [5.795, 10.394, 17.479], [5.97, 5.375, 7.221], [7.142, 5.053, 6.158], [6.279, 6.754, 10.376], [5.689, 0.572, 5.892], [8.088, 7.968, 6.755], [10.138, 7.206, 8.189], [10.19, 1.286, 10.511], [3.298, 6.422, 10.532], [6.143, 5.099, 10.204], [8.391, 1.663, 7.264], [3.793, 3.069, 10.193], [6.766, 9.087, 8.741], [2.854, 0.858, 5.937], [1.548, 0.157, 5.265], [4.211, 0.313, 5.222], [1.098, 0.904, 9.798], [0.284, 7.186, 9.696], [6.119, 7.348, 14.876], [4.778, 4.329, 10.578], [-0.14, 7.199, 13.524], [2.354, 3.741, 10.521], [4.683, 4.481, 6.774], [9.444, 6.514, 12.371], [6.119, 8.404, 10.142], [6.443, 4.792, 14.946], [9.351, 2.356, 9.644], [3.076, 2.492, 6.012], [9.864, 3.511, 12.625], [0.905, 5.71, 9.866], [6.43, 4.784, 8.657], [9.643, 7.303, 10.928], [9.149, 4.119, 7.67], [7.216, 6.17, 14.611], [2.651, 0.53, 7.547], [2.941, 8.552, 12.268], [9.586, 7.378, 6.656], [9.504, 0.503, 5.231], [8.792, 3.213, 5.231], [6.974, 1.133, 5.041], [4.035, 1.688, 10.919], [6.045, 9.573, 6.386], [7.04, 2.829, 11.952], [5.433, 1.809, 6.928], [8.686, 4.574, 6.176], [9.35, -0.073, 10.709], [2.551, 9.201, 16.468], [2.125, 5.299, 10.86], [1.196, 0.878, 8.181], [-0.055, 2.118, 11.906], [10.424, 8.464, 5.759], [8.011, 2.521, 19.918], [2.786, 0.083, 17.336], [0.973, 2.572, 19.932], [7.876, 6.481, 18.342], [9.718, 1.21, 21.79], [2.607, 3.95, 19.519], [4.44, 7.935, 19.905], [6.222, 5.206, 18.075], [6.027, 9.219, 15.77], [9.696, 3.922, 19.554], [9.884, 9.255, 19.403], [6.14, 9.08, 19.339], [6.218, 4.989, 23.178], [7.989, 5.057, 19.829], [4.469, 8.941, 23.543], [4.517, 2.912, 19.832], [4.47, 7.573, 22.072], [3.182, 4.855, 15.12], [2.714, 3.738, 21.592], [6.218, 6.456, 21.784], [9.721, 3.738, 21.595], [9.718, 4.987, 23.181], [2.716, 1.209, 21.787], [4.478, 1.468, 18.014], [4.465, 3.692, 23.543], [0.971, 8.937, 23.544], [9.65, 5.312, 18.019], [9.717, 6.457, 21.788], [-0.319, 10.407, 17.607], [0.97, 3.691, 23.555], [0.967, 0.88, 23.605], [7.968, 0.884, 23.604], [2.713, 2.575, 18.084], [7.964, 6.135, 23.602], [6.225, 3.736, 21.595], [4.469, 0.882, 23.597], [1.14, 10.426, 19.63], [4.468, 2.323, 22.071], [6.225, 8.986, 21.589], [0.99, 1.411, 18.12], [0.967, 7.572, 22.07], [0.967, 6.134, 23.602], [7.969, 7.574, 22.07], [0.998, 6.483, 18.211], [8.672, 2.115, 15.549], [9.656, 7.788, 18.023], [9.853, 2.67, 17.966], [1.001, 7.825, 19.932], [9.718, 10.234, 23.175], [2.804, 9.211, 19.539], [1.083, 2.239, 16.114], [6.365, 7.854, 17.694], [2.72, 6.458, 21.788], [6.22, 10.238, 23.174], [9.72, 8.987, 21.588], [4.385, 0.016, 19.54], [6.44, 3.734, 19.463], [7.751, 7.676, 19.936], [0.967, 2.325, 22.079], [7.97, 2.327, 22.077], [2.717, 10.234, 23.174], [7.973, 3.692, 23.554], [7.934, 9.646, 15.94], [0.246, 3.463, 13.97], [2.717, 4.986, 23.179], [6.222, 1.208, 21.784], [8.345, 6.269, 15.832], [4.47, 6.134, 23.605], [7.971, 8.941, 23.545], [2.687, 2.886, 15.119], [2.717, 8.986, 21.587], [0.917, 5.079, 19.734], [0.841, 6.329, 16.183], [1.386, 9.303, 15.338], [2.146, 6.857, 14.055], [9.785, 4.145, 16.003], [8.671, -0.159, 13.183], [8.073, 0.992, 17.587], [2.916, 5.478, 18.232], [2.437, 1.493, 13.751], [5.567, 0.087, 14.446], [9.729, 8.228, 15.667], [6.222, 2.507, 17.833], [3.87, 8.455, 15.853], [4.654, 6.007, 16.594], [6.408, 2.403, 14.944], [4.077, 0.292, 12.605], [6.911, 9.238, 11.327], [2.177, 8.225, 17.755], [4.283, 2.19, 16.015], [8.009, 10.078, 19.403], [-0.067, 1.011, 14.29]]}, "notes_on_the_results": {"known_limit": "Where our DFT code holds a lanthanide's 4f shell in the core, it uses pslibrary's PAW files with an added f projector. That projector was set by agreement with VASP, so a repeat in VASP isn't wholly independent. "}, "run_times": ["melt and quench of 2 cells with the learned potential PET-MAD, 64 runs (164 atoms): 1,977 to 4,476 s each on 4 vCPUs (AMD EPYC, Intel Xeon).", "r²SCAN relaxation in our DFT code, 128 runs (164 atoms): 141 to 1,120 s each on 16 vCPUs (AMD EPYC, Intel Xeon).", "HSE06 single point in our DFT code, 4 runs (164 atoms): 504 to 854 s each on 16 vCPUs (AMD EPYC, Intel Xeon)."]}